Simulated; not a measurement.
{"formula": "ScGa3N4", "space_group": "Cm", "property": "Seebeck coefficient against doping and temperature", "of": {"carriers": "electrons"}, "method": {"name": "Boltzmann equation at a constant relaxation time, on HSE06's bands with spin–orbit coupling, as our own script fitted them to its levels and r²SCAN's", "program": "The DFT code and BoltzTraP2 26.3.1"}, "notes": ["BoltzTraP2 interpolated the bands from 378 k-points that symmetry leaves distinct, and misses further points near the edges by about 2 meV.", "Each mass is that of one parabolic band with as many electrons and the same conductivity or Seebeck coefficient.", "The values without an axis are for grains of all orientations side by side. In so low a symmetry the axes are the conductivity's principal ones, which are found anew at each doping and temperature.", "While one sign of carrier conducts, the coefficient depends on how the relaxation time changes with energy, and not on its length. The second set of values has scattering in proportion to the density of states, which in doped crystals missed measurements by more, nearly always falling short, and sometimes had the wrong sign.", "The highest power factor is sought among the dopings of 10¹⁷ to 10²¹ per cm³ that give the coefficient the carriers' own sign, and leave the Fermi level within 0.5 eV of the gap.", "Doping only moves the Fermi level in the static crystal's bands, which is crude at 10²¹ per cm³. Phonon drag and polarons are left out, and whether the crystal can be so doped or so heated isn't calculated.", "The remaining notes are on the crystal's structure and ground state.", "The gap in r²SCAN is typically 20 to 30% too narrow, by our tests."], "caution": "Some of these results are doubtful; see the notes after them.", "values": {"net_doping_per_cm3": [1e+18, 1e+19, 1e+20, 1e+21], "seebeck_coefficient_microvolt_per_K": {"300 K": [-306, -130, -34, null], "600 K": [-396, -206, -67, null], "900 K": [-450, -256, -97, null]}, "seebeck_coefficient_with_scattering_by_density_of_states_microvolt_per_K": {"300 K": [-257, -93, -17, null], "600 K": [-345, -160, -36, null], "900 K": [-397, -205, -57, null]}, "seebeck_coefficient_by_axis_microvolt_per_K": {"best conducting": {"300 K": [-306, -130, -34, null], "600 K": [-396, -206, -67, null], "900 K": [-450, -257, -98, null]}, "second": {"300 K": [-306, -130, -34, null], "600 K": [-396, -206, -67, null], "900 K": [-450, -257, -98, null]}, "third": {"300 K": [-306, -130, -34, null], "600 K": [-395, -206, -67, null], "900 K": [-449, -256, -96, null]}}, "conductivity_over_relaxation_time_1e18_per_ohm_m_s": {"300 K": [0.12, 1.2, 10, null], "600 K": [0.11, 1.1, 10, null], "900 K": [0.11, 1.1, 9.8, null]}, "conductivity_over_relaxation_time_by_axis_1e18_per_ohm_m_s": {"best conducting": {"300 K": [0.13, 1.3, 11, null], "600 K": [0.12, 1.2, 11, null], "900 K": [0.12, 1.2, 11, null]}, "second": {"300 K": [0.13, 1.2, 11, null], "600 K": [0.12, 1.2, 11, null], "900 K": [0.12, 1.1, 10, null]}, "third": {"300 K": [0.1, 1.0, 8.8, null], "600 K": [0.1, 0.99, 8.7, null], "900 K": [0.096, 0.95, 8.5, null]}}, "fermi_level_above_the_conduction_band_bottom_eV": {"300 K": [-0.02, 0.06, 0.31, null], "600 K": [-0.11, 0.03, 0.3, null], "900 K": [-0.21, -0.02, 0.29, null]}, "conductivity_mass_in_electron_masses": {"300 K": [0.24, 0.24, 0.28, null], "600 K": [0.25, 0.25, 0.28, null], "900 K": [0.26, 0.26, 0.29, null]}, "seebeck_mass_in_electron_masses": {"300 K": [0.23, 0.23, 0.25, null], "600 K": [0.23, 0.23, 0.25, null], "900 K": [0.24, 0.24, 0.25, null]}, "highest_power_factor_over_relaxation_time_1e10_W_per_m_K2_s": {"300 K": 2.0, "600 K": 5.4, "900 K": 9.8}, "doping_at_that_power_factor_per_cm3": {"300 K": 1e+19, "600 K": 3e+19, "900 K": 5e+19}, "seebeck_coefficient_at_that_power_factor_microvolt_per_K": {"300 K": -130, "600 K": -135, "900 K": -135}, "gap_of_these_bands_eV": 3.39}, "structure": {"cell": {"a": 11.922, "b": 3.263, "c": 5.664, "beta": 118.33}, "sites": [["Sc", "2a", 0, 0, 0], ["Ga", "2a", 0.2433, 0, 0.9038], ["Ga", "2a", 0.4974, 0, 0.4916], ["Ga", "2a", 0.7493, 0, 0.4161], ["N", "2a", 0.057, 0, 0.7067], ["N", "2a", 0.3067, 0, 0.3015], ["N", "2a", 0.5645, 0, 0.242], ["N", "2a", 0.8014, 0, 0.8011]], "relaxed_in": "r²SCAN", "starting_structure": "an ordered model of a disordered alloy, made by putting other elements into a structure from the Materials Project or the Crystallography Open Database and relaxing it with the learned potential PET-OMat"}, "ground_state": {"method": "r²SCAN", "program": "dft", "energy_above_hull_meV_per_atom": 135, "magnetic_order": "none"}, "notes_on_the_results": {"notes": ["The bands are r²SCAN's, corrected by a fit to HSE06's own levels at 66 k-points. Near the edges the fit misses a point that is left out of it by about 5 meV, on average.", "The bands have a gap of 3.39 eV, against a gap of 2.58 eV in r²SCAN with spin–orbit coupling.", "Within 0.3 eV of their bottom, the conduction bands have minima at Γ (one valley).", "A null Seebeck coefficient at one doping is where the Fermi level would lie over 0.5 eV beyond the gap, which wasn't calculated."], "on_the_method": {"known_error": "In our only tests with gaps over 1 eV in r²SCAN, on three oxides and TiCoSb, whose gaps reach 2.2 eV, it fell short of all 14 measured coefficients, typically by a third."}}, "run_times": {"this_property": ["r²SCAN+SOC single point with band energies, 6 runs (8 atoms, 96 k-points): from 7 s (bands at 18 k-points) to 15 s (bands at 173 k-points) on 16 vCPUs (AMD EPYC), summing to 64 s.", "Gaussian-process model of a hybrid's correction to the bands, 3 runs: 2 to 4 s each on 4 vCPUs (AMD EPYC), summing to 9 s.", "HSE06+SOC single point with band energies, 2 runs (8 atoms, 48 k-points, light settings): 73 s (bands at 20 k-points) and 88 s (bands at 28 k-points) on 16 vCPUs (AMD EPYC).", "BoltzTraP2, band interpolation and Boltzmann transport (8 atoms, 14 bands, 378 irreducible k-points): 18 s on 4 vCPUs (AMD EPYC).", "BoltzTraP2, band interpolation and search for valleys (8 atoms, 14 bands, 378 irreducible k-points): 9 s on 4 vCPUs (AMD EPYC).", "Together these used 62 vCPU-minutes."]}}